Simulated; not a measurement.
{"formula": "Ti2Pd9Au", "space_group": "P4/mmm", "property": "electric field gradients and quadrupole couplings", "method": {"name": "r²SCAN", "program": "our DFT code", "known_error": "These runs use's own PAW data, which differ from the ground state's."}, "notes": ["The gradients are for atoms at rest. Vzz is the tensor's principal value of largest size. A coupling is the size of eQVzz/h, for the isotope's tabulated quadrupole moment Q (Stone, IAEA, INDC(NDS)-0833, 2021). A site's number counts its element's sites in the structure's order.", "Spin–orbit coupling is left out, which can move the gradients at and beside Au. In our tests it moved some heavy elements' by next to nothing, and Bi's in Bi₂Se₃ by over half."], "caution": "Some of these results are doubtful; see the notes after them.", "structure": {"cell": {"a": 3.916, "c": 11.779}, "sites": [["Ti", "2g", 0, 0, 0.3302], ["Pd", "1c", 0.5, 0.5, 0], ["Pd", "2e", 0, 0.5, 0.5], ["Pd", "2h", 0.5, 0.5, 0.3385], ["Pd", "4i", 0, 0.5, 0.1771], ["Au", "1a", 0, 0, 0]], "relaxed_in": "r²SCAN", "starting_structure": "a calculated one from the Alexandria database"}, "values": {"sites": {"Ti": {"Vzz_1e21_V_per_m2": -0.1, "asymmetry": 0.0, "isotope": "49Ti", "quadrupole_coupling_size_MHz": 0.584, "highest_NQR_line_MHz": 0.125}, "Pd1": {"Vzz_1e21_V_per_m2": 1.47, "asymmetry": 0.0, "isotope": "105Pd", "quadrupole_coupling_size_MHz": 23.4, "highest_NQR_line_MHz": 7.02}, "Pd2": {"Vzz_1e21_V_per_m2": -7.89, "asymmetry": 0.33, "isotope": "105Pd", "quadrupole_coupling_size_MHz": 126, "highest_NQR_line_MHz": 37.0}, "Pd3": {"Vzz_1e21_V_per_m2": -7.94, "asymmetry": 0.0, "isotope": "105Pd", "quadrupole_coupling_size_MHz": 127, "highest_NQR_line_MHz": 38.0}, "Pd4": {"Vzz_1e21_V_per_m2": -5.18, "asymmetry": 0.53, "isotope": "105Pd", "quadrupole_coupling_size_MHz": 82.7, "highest_NQR_line_MHz": 23.7}, "Au": {"Vzz_1e21_V_per_m2": 5.59, "asymmetry": 0.0, "Vzz_axis": "along c", "isotope": "197Au", "quadrupole_coupling_size_MHz": 73.9, "highest_NQR_line_MHz": 36.9}}}, "ground_state": {"method": "r²SCAN", "program": "our DFT code", "energy_above_hull_meV_per_atom": 0, "magnetic_order": "none"}, "notes_on_the_results": {"notes": ["By Löwdin's projections in our DFT code, Au's d orbitals hold 9.71 electrons, and dxy + dx²−y² − (dxz + dyz)/2 − dz² is 0.00, with z along the axis of Vzz. These counts move charge from anions to cations, so they compare only between sites with like neighbours, and to about 0.03 electron. A positive imbalance makes Vzz more positive, but uneven p orbitals, which aren't counted, often outweigh it.", "The gradient at Pd1, Pd2, Pd3 and Pd4 is what is left of large parts that cancel. In our repeats of gradients over 0.3 × 10²¹ V/m² that passed our other checks, our DFT code's and VASP's sizes differed by over a quarter at 3 of 36 sites of Pd.", "The gradient at Au is less sure than the known error says. Those of linear gold(I) were 11 to 38% too small, and those of square-planar gold(III) up to 1.9 mm/s off, most of all where the measured one is near zero.", "At Ti, Pd1, Pd2, Pd3 and Pd4, a coarser mesh of k-points may change the gradient by up to a quarter, or by 0.04 × 10²¹ V/m² where it is small."]}, "run_times": {"this_property": ["Our DFT code, r²SCAN single point with electric field gradients (12 atoms, 1,024 k-points): 77 s on 4 vCPUs (Intel Xeon).", "Our DFT code, r²SCAN single point with electric field gradients on a coarser k-mesh as a check (12 atoms, 486 k-points): 24 s on 4 vCPUs (AMD EPYC).", "Our DFT code, r²SCAN single point (12 atoms, 486 k-points): 37 s on 4 vCPUs (AMD EPYC).", "Together these used 9.2 vCPU-minutes."]}}